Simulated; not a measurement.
{"formula": "Eu", "space_group": "Im-3m", "property": "the elastic constants, and the bulk, shear and Young's moduli", "method": {"name": "small strains, starting from the crystal as relaxed in PBE+D3", "program": "our DFT code", "run_in": "PBE+D3", "as_run": ["The moduli are worked out from a single magnetic domain's constants, which have less symmetry than the printed average.", "Our DFT code strained the relaxed crystal, in PBE+D3."], "in_general": "The cell is strained slightly along each independent direction, its atoms are relaxed, and the elastic constants are read from the stresses, in the ground state's own method and magnetic order. The moduli are Hill's means for a dense polycrystal at 0 K. They say how a perfect crystal gives at first, and nothing of when it yields or breaks. Our DFT code, VASP or ABINIT gives the forces and stresses, and our own scripts fit the constants to them. Outside our DFT code they also relax the atoms, and they correct VASP's stress for its cutoff."}, "notes": ["Our DFT code strained the relaxed crystal, in PBE+D3."], "values": {"bulk_modulus_in_GPa": 16, "shear_modulus_in_GPa": 9.2, "Young's_modulus_in_GPa": 23}, "structure": {"cell": {"a": 4.271}, "sites": [["Eu", "2a", 0, 0, 0]], "relaxed_in": "PBE+D3", "starting_structure": "a measured one from the Crystallography Open Database"}, "notes_on_the_results": {"notes": ["Elastic constants in GPa (atoms relaxed under strains of about 2%, averaged over magnetic domains): C₁₁ = 19.5, C₁₂ = 13.7, C₄₄ = 19.8.", "A polycrystal, by Hill's mean: bulk modulus 15.6 GPa, shear modulus 9.2 GPa, Young's modulus 23.1 GPa, Poisson's ratio 0.25. The crystal is so anisotropic that the mean is only a rough guide, since Reuss's and Voigt's bounds put the shear modulus between 5.3 and 13.1 GPa. The moduli are worked out from a single magnetic domain's constants, which have less symmetry than the printed average."]}, "run_times": {"this_calculation": ["Our DFT code, PBE+D3 relaxation in a fixed cell for the elastic constants, 7 runs (4 atoms, 2,400 k-points, spin-polarised): from 32 s (1 step) to 2.0 min (6 steps) on 16 vCPUs (AMD EPYC), summing to 8.9 min."]}}